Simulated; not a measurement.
{"formula": "BaLaRh4", "space_group": "F-43m", "property": "Bader charges", "method": {"name": "r²SCAN, with Bader's analysis of the density", "program": "our DFT code", "known_error": "In our tests on over 100 crystals, our DFT code's and VASP's mean charges of an element differed by 0.01 e in the median, and by about 0.3 e at most, in perchlorates, where our DFT code's match a calculation with all the electrons."}, "notes": ["A Bader charge is not an oxidation state: in a salt it's usually smaller, and in an alloy it also counts how the atoms share the space.", "Our own script averages the atoms' charges, and gives any maximum of the density on a bond between two like atoms of a non-metal or metalloid to those atoms.", "Electrons between the atoms, as in an electride, count as an atom's unless the density has a maximum there."], "structure": {"cell": {"a": 7.741}, "sites": [["Ba", "4a", 0, 0, 0], ["La", "4c", 0.25, 0.25, 0.25], ["Rh", "16e", 0.6247, 0.6247, 0.6247]], "relaxed_in": "r²SCAN", "starting_structure": "a calculated one from the Alexandria database"}, "values": {"mean_charges_e": {"Ba": 1.04, "La": 1.44, "Rh": -0.62}, "mean_basin_volumes_Å3": {"Ba": 20.9, "La": 19.9, "Rh": 18.8}}, "ground_state": {"method": "r²SCAN", "program": "our DFT code", "energy_above_hull_meV_per_atom": 21, "magnetic_order": "none"}, "run_times": {"this_property": ["Our DFT code, r²SCAN single point with Bader charges (6 atoms, 9×9×9 k-mesh): 14 s on 4 vCPUs (AMD EPYC)."]}}